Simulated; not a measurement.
{"formula": "Rb4Y3InO8", "space_group": "R-3m", "property": "refractive index and optical absorption", "method": {"name": "r²SCAN by independent particles, moved to HSE06's gap, without excitons, local fields, phonons or spin–orbit coupling", "program": "dft", "known_error": "In our tests on 54 crystals with direct gaps over 1.2 eV, it missed the refractive index measured below the gap by 3% on average, while Abbe numbers were about a quarter too high, and absorption near the edge was often only half the measured."}, "notes": ["The remaining notes are on the crystal's structure and ground state.", "The gap in r²SCAN is typically 20 to 30% too narrow, by our tests."], "structure": {"cell": {"a": 6.893, "c": 19.489}, "sites": [["Rb", "3a", 0, 0, 0], ["Rb", "9e", 0.5, 0, 0], ["Y", "9d", 0.5, 0, 0.5], ["In", "3b", 0, 0, 0.5], ["O", "6c", 0, 0, 0.225], ["O", "18h", 0.1644, 0.8356, 0.5591]], "relaxed_in": "r²SCAN", "starting_structure": "a calculated one from the Alexandria database"}, "values": {"refractive_index_at_long_wavelengths": 1.85, "electronic_permittivity": 3.41, "refractive_index_at_589_nm": 1.88, "refractive_index_at_589_nm_by_polarisation": {"across c": 1.9, "along c": 1.83}, "birefringence_at_long_wavelengths": 0.064, "birefringence_at_589_nm": 0.069, "abbe_number": 37, "onset_of_direct_absorption_at_1_per_μm_eV": 4.5, "onset_above_band_gap_eV": 0.19, "onset_of_direct_absorption_at_10_per_μm_eV": 5.42, "direct_absorption_at_589_nm_per_μm": 0, "efficiency_of_an_ideal_solar_cell_0.5_μm_thick_by_direct_absorption_percent": 0.0}, "ground_state": {"method": "r²SCAN", "program": "dft", "energy_above_hull_meV_per_atom": 23, "magnetic_order": "none"}, "notes_on_the_results": {"notes": ["Every transition is moved up by 0.93 eV, which makes the least direct gap 4.45 eV, as in HSE06. The band gap in HSE06 is 4.30 eV, and without phonons nothing is absorbed between the two. The calculated cell is nearly 4 copies of a smaller one, whose bands it folds together, so the least direct gap here may be an indirect gap of that smaller cell.", "The transition across r²SCAN's least direct gap, at Γ in this cell's folded zone, is allowed: its Kane energy 2|p|²/m is 2.23 eV, as a mean over polarisations (3.3 across c and 0.00 along c). That is summed over the 2 transitions within about 0.03 eV of the lowest. Another strong transition lies only 0.08 eV higher, and isn't counted.", "The polarisations' onsets lie close together: their spread, from where one reaches 1 per μm to where all do, is 0.07 eV.", "Up to 11 eV, the mean ε₂, smoothed by 0.1 eV, has peaks of 2.2 at 6.3 eV and 4.5 at 9.0 eV.", "The onsets share the error of HSE06's gap. In our tests on crystals other than halides to which it gave 4 to 6 eV, HSE06 missed 14 measured band gaps by 0.4 eV on average, nearly always too narrow, and 28 edges of absorption by as much, either way."]}, "run_times": {"this_property": ["HSE06 single point with band energies (16 atoms, 25 k-points, bands at 3 k-points): 17 s on 16 vCPUs (Intel Xeon).", "r²SCAN single point with independent-particle optics (16 atoms, 4×4×4 k-mesh, 135 bands, k·p interpolation between the k-points): 57 s on 4 vCPUs (Intel Xeon).", "r²SCAN single point with independent-particle optics (16 atoms, 4×4×4 k-mesh, 1 k-point for the optics, 46 empty bands): 19 s on 4 vCPUs (Intel Xeon).", "Together these used 9.6 vCPU-minutes."]}}